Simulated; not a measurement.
{"formula": "BaGe2O5", "space_group": "Cmce", "property": "infrared spectrum", "method": {"name": "r²SCAN, from the harmonic vibrations at Γ and the Born charges", "program": "dft", "known_error": "In our tests of r²SCAN on 200 measured infrared and Raman lines of 41 crystals, half of the frequencies were within 1.6% and nine in ten within 7%, soft ones worst, but no intensity was compared with a measurement."}, "notes": ["By symmetry, the optical modes are 14Ag + 10B1g + 9B2g + 15B3g, seen in Raman spectra alone; 14B1u + 13B2u + 9B3u, seen in infrared spectra alone; and 9Au, seen in neither.", "The lines are at their harmonic, transverse frequencies. Stability away from Γ wasn't calculated. Only some are described one by one, mostly the strongest. Intensities are areas, averaged over directions and for a mole of the formula as it's written. A relative one has the largest as 100, and is null where symmetry forbids the line. Brackets give the direction of the field that is absorbed. Only the main shares of the kinetic energy are given. A line with no motion named may still stretch bonds.", "The remaining notes are on the crystal's structure and ground state.", "The measured crystal that matches it was made under high pressure, and may be only metastable at normal pressure.", "The gap in r²SCAN is typically 20 to 30% too narrow, by our tests."], "caution": "Some of these results are doubtful; see the notes after them.", "structure": {"cell": {"a": 5.546, "b": 9.874, "c": 14.358}, "sites": [["Ba", "8f", 0, 0.1627, 0.0807], ["Ge", "8f", 0, -0.0043, 0.3591], ["Ge", "8f", 0, 0.1723, 0.8176], ["O", "8e", 0.25, 0.2535, 0.25], ["O", "8f", 0, -0.0057, 0.2386], ["O", "8f", 0, 0.1674, 0.3989], ["O", "16g", 0.2437, 0.0905, 0.9063]], "relaxed_in": "r²SCAN", "starting_structure": "a measured one from the Crystallography Open Database"}, "values": {"infrared_active_lines": 36, "strongest_line_cm-1": 335, "its_intensity_km_per_mol": 571, "total_intensity_km_per_mol": 5276, "highest_polar_longitudinal_frequency_cm-1": 890, "lines": [{"frequency_cm-1": 46, "symmetry": "Ag", "relative_intensity": null, "raman_active": true, "kinetic_energy": "Ge 46%, Ba 31%, O 23%"}, {"frequency_cm-1": 215, "symmetry": "B3u (∥ a)", "relative_intensity": 75, "raman_active": false, "kinetic_energy": "O 78%, Ge 22%"}, {"frequency_cm-1": 335, "symmetry": "B2u (∥ b)", "relative_intensity": 100, "raman_active": false, "kinetic_energy": "O 79%, Ge 20%"}, {"frequency_cm-1": 356, "symmetry": "B3u (∥ a)", "relative_intensity": 90, "raman_active": false, "kinetic_energy": "O 85%"}, {"frequency_cm-1": 454, "symmetry": "B1u (∥ c)", "relative_intensity": 74, "raman_active": false, "kinetic_energy": "O 84%, Ge 16%", "motion": "stretches Ge–O"}, {"frequency_cm-1": 482, "symmetry": "B2u (∥ b)", "relative_intensity": 84, "raman_active": false, "kinetic_energy": "O 73%, Ge 26%"}, {"frequency_cm-1": 625, "symmetry": "B2u (∥ b)", "relative_intensity": 71, "raman_active": false, "kinetic_energy": "O 83%, Ge 17%", "motion": "stretches Ge–O"}, {"frequency_cm-1": 640, "symmetry": "B3u (∥ a)", "relative_intensity": 97, "raman_active": false, "kinetic_energy": "O 94%", "motion": "stretches Ge–O"}, {"frequency_cm-1": 849, "symmetry": "B1u (∥ c)", "relative_intensity": 67, "raman_active": false, "kinetic_energy": "O 90%", "motion": "stretches Ge–O"}, {"frequency_cm-1": 890, "symmetry": "B3g", "relative_intensity": null, "raman_active": true, "kinetic_energy": "O 86%", "motion": "stretches Ge–O"}], "all_absorbing_lines_cm-1": [73, 96, 109, 124, 142, 153, 167, 184, 215, 234, 240, 248, 259, 285, 300, 309, 335, 356, 393, 404, 415, 418, 454, 482, 530, 547, 594, 601, 618, 625, 640, 709, 729, 758, 808, 849], "their_relative_intensities": [0, 24, 0, 8, 12, 0, 1, 3, 75, 1, 1, 0, 27, 17, 2, 16, 100, 90, 38, 7, 1, 6, 74, 84, 3, 2, 33, 51, 0, 71, 97, 2, 0, 2, 6, 67]}, "ground_state": {"method": "r²SCAN", "program": "dft", "energy_above_hull_meV_per_atom": 29, "magnetic_order": "none"}, "notes_on_the_results": {"notes": ["The second strongest line, at 640 cm⁻¹, is 97% as strong as the strongest, so a small error could make them change places.", "The Born charges, as means over directions and each element's atoms, are 2.86 for Ba, 3.65 for Ge and −2.03 for O."]}, "run_times": {"this_property": ["r²SCAN DFPT Γ-point phonons, permittivity and Born charges with their ground state (32 atoms, 50 k-points, 72-point k-mesh for the field's response in a reduced basis): 15 min on 16 vCPUs (AMD EPYC)."]}}